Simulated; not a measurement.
{"formula": "Tm3SbO7", "space_group": "Cmcm", "property": "relaxed structure and formation energy", "method": {"name": "r²SCAN", "program": "our DFT code", "known_error": "On compounds of trivalent lanthanides with 4f in the core in our tests, it missed measured volumes by 1.5% and five formation enthalpies by 0.1 eV per atom on average. Its competing phases and elements may have used any of our builds. Put on one zero, their energies agreed within 0.13 meV per atom in nine of ten, but about one magnetic run in fifty ended in another state."}, "notes": ["A learned potential took the relaxation's first steps, and DFT finished it. No distortion of lower symmetry was looked for, except any that an order of spins or orbitals brings, so the crystal may be unstable against one.", "The values with spin–orbit coupling rest on a further run, with no atom moved. All the others leave it out. In our tests on six compounds, our DFT code and VASP differed by 0.01 eV per atom on average in the coupling's effect on the formation energy.", "The hull is built from a list of measured and predicted phases of these elements, in the same method. Most of those were relaxed by a learned potential and then loosely by DFT, which in a few left the potential's cell as it was.", "A label such as Tm1 counts that element's sites, in the structure's order.", "Tm is calculated as trivalent, with its 4f electrons held in the core, so their moment and levels are left out. Its PAW file is pslibrary's, regenerated with an added f projector that was set by agreement with VASP.", "Holding 4f in the core leaves false steps in formation energy from one lanthanide to the next. In our tests against measurement, and relative to La₂O₃, the sesquioxides in plain r²SCAN are bound too weakly by 0.4 eV for each Pr, 0.25 for Nd and 0.1 for Sm, and too strongly by up to 0.1 for Tb to Er and 0.2 for Tm. Gd's and Lu's, with 4f in the valence, are 0.15 and 0.2 too weak on that scale. The steps are smaller in alloys. The energy above the hull mostly cancels these steps. A frozen 4f shell overstates the lanthanides' contraction. In our r²SCAN tests against measured cells, insulators' volumes were typically 2% too large with Pr or Nd and 1 to 2% too small with Dy to Tm, against 0.5% too large with Y, La or Lu. Tm's empty 4f level may really lie below the conduction band, and narrow the gap.", "The gap in r²SCAN is usually too narrow, unless a real 4f level lies inside it.", "Its values with spin–orbit coupling are our DFT code's without it, plus the changes that VASP finds in r²SCAN, since our DFT code can't add it with our PAW files that hold 4f electrons in the core."], "caution": "Some of these results are doubtful; see the notes after them.", "structure": {"cell": {"a": 7.317, "b": 10.328, "c": 7.352}, "sites": [["Tm", "4a", 0, 0, 0], ["Tm", "8g", 0.2336, 0.2657, 0.25], ["Sb", "4b", 0, 0.5, 0], ["O", "4c", 0, 0.1378, 0.25], ["O", "4c", 0, 0.4276, 0.25], ["O", "4c", 0, 0.8697, 0.25], ["O", "16h", 0.1989, 0.3746, 0.5311]], "relaxed_in": "r²SCAN", "before_relaxation": {"source": "a guess, made by putting other elements into another crystal's structure, and relaxing or resizing it with learned potentials", "space_group": "Cmcm", "cell": {"a": 7.351, "b": 10.374, "c": 7.37}, "sites": [["Tm", "4a", 0, 0, 0], ["Tm", "8g", 0.2337, 0.2653, 0.25], ["Sb", "4b", 0, 0.5, 0], ["O", "4c", 0, 0.1378, 0.25], ["O", "4c", 0, 0.4258, 0.25], ["O", "4c", 0, 0.8693, 0.25], ["O", "16h", 0.1995, 0.3743, 0.5307]]}}, "values": {"formation_energy_eV_per_atom": -3.32, "energy_above_hull_meV_per_atom": 0, "band_gap_eV": 3.77, "gap_is_direct": false, "least_direct_gap_eV": 4.06, "density_g_per_cm3": 8.85, "volume_Å3_per_atom": 12.63, "magnetic_order_without_4f_moments": "none", "formation_energy_with_spin_orbit_eV_per_atom": -3.307, "band_gap_with_spin_orbit_eV": 3.76, "least_direct_gap_with_spin_orbit_eV": 4.06, "dimensions_of_bonding": 3, "is_polar": false, "nearest_neighbours_Å": {"Sb–O": 1.96, "Tm–O": 2.16}, "neighbours": {"Tm1": "8 O (2 at 2.28, 2 at 2.32 and 4 at 2.57 Å) [distorted TmO₈ cube]", "Tm2": "7 O at 2.16 to 2.39 Å", "Sb": "6 O (4 at 1.96 and 2 at 1.98 Å) [SbO₆ octahedron, angles 82 to 98°]", "O1 and O3": "4 Tm at 2.16 to 2.32 Å", "O2": "2 Sb at 1.98 Å (136° apart) and 2 Tm at 2.39 Å", "O4": "1 Sb at 1.96 Å and 3 Tm (1 at 2.22, 1 at 2.37 and 1 at 2.57 Å)"}, "shortest_distances_of_other_pairs_Å": {"Tm–Tm": 3.42, "Tm–Sb": 3.49, "Sb–Sb": 3.68}, "lowest_mixture_of_other_formulas": [{"formula": "TmSbO4", "space_group": "P2_1/c", "share_of_atoms": 0.545, "formation_energy_eV_per_atom": -2.676, "structure_is_from": "the Materials Project"}, {"formula": "Tm2O3", "space_group": "Ia-3", "share_of_atoms": 0.455, "formation_energy_eV_per_atom": -4.015, "structure_is_from": "the Materials Project"}], "energy_above_that_mixture_meV_per_atom": -35}, "notes_on_the_results": {"notes": ["Through its 8 O, Tm1 shares edges with 10 Tm and 2 Sb. Through its 7 O, Tm2 shares edges with 7 Tm and 2 Sb, and corners with 1 Tm and 2 Sb. Through its 6 O, Sb shares edges with 6 Tm, and corners with 4 Tm and 2 Sb (Sb–O–Sb 136°).", "The formation energy is relative to hcp Tm (taken without spin, though weak 5d moments would lower that metal by about 25 meV per atom in r²SCAN with 4f frozen), rhombohedral Sb and O₂ molecules.", "Another structure of this formula, one built by analogy with a form of Tb₃SbO₇, in space group P-1, lies 2 meV per atom below the crystal, which counts as a tie, and has nearly the same volume.", "The relaxed crystal is itself among the listed phases, one built by analogy with a form of Tb₃SbO₇.", "No moments survive from a start with parallel spins.", "The band gap is indirect, from the zone-boundary point k = (0, 1, 0) to Γ. The least direct gap lies at Γ. Here k is in the reciprocal axes of the conventional cell.", "In VASP's r²SCAN, the gap with spin–orbit coupling is 3.75 eV, against 3.76 eV without it."]}, "run_times": {"relaxation_and_ground_state": ["The learned potential PET-OMat, first guess at the structure, which DFT may not use (22 atoms): 11 s on 4 vCPUs (AMD EPYC).", "Our DFT code, r²SCAN single point, 2 runs (22 atoms): 21 s (45 k-points, spin-polarised) and 49 s (144 k-points) on 4 vCPUs (Intel Xeon).", "Our DFT code, r²SCAN relaxation (22 atoms, 45 k-points, 5 steps): 14 s on 16 vCPUs (Intel Xeon).", "Our DFT code, r²SCAN single point with band energies (22 atoms, 45 k-points, bands at 53 k-points): 8 s on 16 vCPUs (Intel Xeon).", "Our DFT code, r²SCAN single point with band energies (22 atoms, 45 k-points, bands at 8 k-points): 16 s on 4 vCPUs (Intel Xeon)."]}}